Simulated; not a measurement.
{"formula": "BaO2", "space_group": "C2/c", "property": "large polarons", "method": {"name": "r²SCAN, by Fröhlich's model and Feynman's solution of it, from the band masses, the Born charges and the vibrations at Γ", "program": "dft", "known_error": "In our tests on six simple semiconductors and halides, the electrons' coupling lay within 20% of the value that follows from measurements in five (listed by Devreese, arXiv:cond-mat/0004497) and was half of it in CuCl (whose measured phonon we took from memory), and holes, edges of d or f bands and compounds of Pb, Bi or Po weren't tested."}, "notes": ["Masses are in electron masses, at the polar phonons' energy from each band edge, and α is the Fröhlich coupling. The model leaves out short-range forces, which can trap a carrier whatever its α.", "Here k is in the reciprocal vectors of the cell that is given.", "The remaining notes are on the crystal's structure and ground state.", "The gap in r²SCAN is typically 20 to 30% too narrow, by our tests."], "caution": "Some of these results are doubtful; see the notes after them.", "structure": {"cell": {"a": 6.978, "b": 4.308, "c": 6.764, "beta": 101.95}, "sites": [["Ba", "4e", 0, 0.1712, 0.25], ["O", "8f", 0.1882, 0.371, 0.9433]], "relaxed_in": "r²SCAN", "starting_structure": "a calculated one from the Alexandria database"}, "values": {"electron_frohlich_coupling": 3.56, "electron_polaron_binding_meV": 153, "electron_polaron_mass_m_e": 1.8, "hole_frohlich_coupling": 7.62, "hole_polaron_binding_meV": null, "hole_polaron_mass_m_e": null, "mean_longitudinal_polar_phonon_meV": 41}, "ground_state": {"method": "r²SCAN", "program": "dft", "energy_above_hull_meV_per_atom": 32, "magnetic_order": "none"}, "notes_on_the_results": {"notes": ["ε∞ is 3.52 and ε₀ is 15.7, and 1/ε∞ − 1/ε₀, as a mean over directions, is 0.220. The longitudinal polar modes that screen most lie between 36 and 46 meV.", "Electrons, at the zone-boundary point k = (0.5, 0.5, 0): the conductivity mass is 0.69, and α uses ⟨√m⟩² = 0.78. Summed over the polar modes, α is 3.56, and with a mean phonon of 41 meV the length √(ħ/2mω) is 10.9 Å. The polaron is bound by 153 meV, and its mass is 1.8. With the band's anisotropy, the coupling is taken to add to the polaron's mass as α = 4.07 would in a round band. By direction and band, the masses run from about 0.44 to 2.4 or more, so one mass stands for them only roughly.", "Holes, at the zone-boundary point k = (0.5, 0.5, −0.5): the conductivity mass is 2.5, and α uses ⟨√m⟩² = 3.6. Summed over the polar modes, α is 7.62, and with a mean phonon of 42 meV the length √(ħ/2mω) is 5.0 Å. The polaron is bound by 377 meV, and its mass is 670. With the band's anisotropy, the coupling is taken to add to the polaron's mass as α = 11.87 would in a round band. By direction and band, the masses run from about 1.0 to 31 or more, so one mass stands for them only roughly. The polaron's binding and mass count as no value, since so strongly coupled a carrier may well trap itself and hop, which a large polaron's model doesn't describe. Another valley at the zone-boundary point k = (1, 0, 0), 0.06 eV further from the gap, is left out.", "The remaining notes are on the crystal's structure and ground state.", "The crystal lies 32 meV per atom above another structure of this formula, a measured one (COD 9013413) in space group I4/mmm."]}, "run_times": {"this_property": ["r²SCAN DFPT Γ-point phonons, permittivity and Born charges with their ground state (6 atoms, 96 k-points, further k-points of its own for the field's response): 13 s on 16 vCPUs (AMD EPYC).", "r²SCAN single point with band energies, 5 runs (6 atoms, 96 k-points): from 8 s (bands at 5 k-points) to 18 s (bands at 189 k-points) on 4 vCPUs (AMD EPYC), summing to 59 s.", "Together these used 7.4 vCPU-minutes."]}}